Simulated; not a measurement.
{"formula": "SrCoRuO5", "space_group": "C2/c", "property": "infrared spectrum", "method": {"name": "r²SCAN+U (U = 2.3 eV on Co), from the harmonic vibrations at Γ and the Born charges, with those charges from Berry phases, and with the electronic permittivity in HSE06", "program": "dft", "known_error": "In our tests of r²SCAN on 200 measured infrared and Raman lines of 41 crystals, half of the frequencies were within 1.6% and nine in ten within 7%, soft ones worst, but no intensity was compared with a measurement; none of those tests was on a magnet."}, "notes": ["In our tests HSE06's electronic permittivity was 5% below the measured one in MnO, and 7 to 25% below PBEsol+U's in four oxides.", "By symmetry, the optical modes are 9Ag + 12Bg, seen in Raman spectra alone; and 11Au + 13Bu, seen in infrared spectra alone.", "Only a few kinds of bond are examined in naming a mode's motion, so it may also stretch others.", "The lines are at their harmonic, transverse frequencies. Stability away from Γ wasn't calculated. Intensities are areas, averaged over directions and for a mole of the formula as it's written. A relative one has the largest as 100, and is null where symmetry forbids the line. Brackets give the direction of the field that is absorbed. Only the main shares of the kinetic energy are given.", "The remaining notes are on the crystal's structure and ground state.", "r²SCAN+U can choose the wrong magnetic order, or give one to a crystal that really has none."], "caution": "The crystal's structure or ground state is in some doubt; see the notes after the results.", "values": {"infrared_active_lines": 24, "strongest_line_cm-1": 523, "its_intensity_km_per_mol": 2934, "total_intensity_km_per_mol": 15348, "highest_polar_longitudinal_frequency_cm-1": 784, "lines": [{"frequency_cm-1": 47, "symmetry": "Bg", "relative_intensity": null, "raman_active": true, "kinetic_energy": "Sr 90%"}, {"frequency_cm-1": 60, "symmetry": "Bu (⊥ b)", "relative_intensity": 4, "raman_active": false, "kinetic_energy": "Sr 65%, Ru 19%"}, {"frequency_cm-1": 73, "symmetry": "Bg", "relative_intensity": null, "raman_active": true, "kinetic_energy": "O 73%, Co 27%"}, {"frequency_cm-1": 108, "symmetry": "Bu (⊥ b)", "relative_intensity": 9, "raman_active": false, "kinetic_energy": "Ru 46%, Co 27%, Sr 15%"}, {"frequency_cm-1": 128, "symmetry": "Ag", "relative_intensity": null, "raman_active": true, "kinetic_energy": "Sr 68%, O 19%"}, {"frequency_cm-1": 140, "symmetry": "Bg", "relative_intensity": null, "raman_active": true, "kinetic_energy": "Sr 59%, Co 33%"}, {"frequency_cm-1": 152, "symmetry": "Au (∥ b)", "relative_intensity": 0, "raman_active": false, "kinetic_energy": "Ru 49%, O 23%, Sr 19%"}, {"frequency_cm-1": 166, "symmetry": "Bu (⊥ b)", "relative_intensity": 3, "raman_active": false, "kinetic_energy": "Sr 45%, Ru 19%, Co 19%"}, {"frequency_cm-1": 176, "symmetry": "Bu (⊥ b)", "relative_intensity": 34, "raman_active": false, "kinetic_energy": "O 41%, Co 30%, Ru 27%"}, {"frequency_cm-1": 196, "symmetry": "Au (∥ b)", "relative_intensity": 2, "raman_active": false, "kinetic_energy": "Sr 49%, Ru 24%, O 23%"}, {"frequency_cm-1": 198, "symmetry": "Bg", "relative_intensity": null, "raman_active": true, "kinetic_energy": "Co 53%, Sr 35%"}, {"frequency_cm-1": 214, "symmetry": "Ag", "relative_intensity": null, "raman_active": true, "kinetic_energy": "Co 49%, O 30%, Sr 21%"}, {"frequency_cm-1": 215, "symmetry": "Bu (⊥ b)", "relative_intensity": 8, "raman_active": false, "kinetic_energy": "O 54%, Ru 22%, Co 17%"}, {"frequency_cm-1": 222, "symmetry": "Bg", "relative_intensity": null, "raman_active": true, "kinetic_energy": "O 85%"}, {"frequency_cm-1": 253, "symmetry": "Ag", "relative_intensity": null, "raman_active": true, "kinetic_energy": "O 87%"}, {"frequency_cm-1": 254, "symmetry": "Au (∥ b)", "relative_intensity": 13, "raman_active": false, "kinetic_energy": "O 66%, Co 24%"}, {"frequency_cm-1": 262, "symmetry": "Bg", "relative_intensity": null, "raman_active": true, "kinetic_energy": "O 58%, Co 41%"}, {"frequency_cm-1": 273, "symmetry": "Au (∥ b)", "relative_intensity": 0, "raman_active": false, "kinetic_energy": "Ru 59%, O 38%"}, {"frequency_cm-1": 281, "symmetry": "Bu (⊥ b)", "relative_intensity": 0, "raman_active": false, "kinetic_energy": "O 78%, Ru 15%"}, {"frequency_cm-1": 304, "symmetry": "Bu (⊥ b)", "relative_intensity": 77, "raman_active": false, "kinetic_energy": "O 64%, Ru 21%"}, {"frequency_cm-1": 310, "symmetry": "Bu (⊥ b)", "relative_intensity": 8, "raman_active": false, "kinetic_energy": "O 59%, Ru 30%"}, {"frequency_cm-1": 312, "symmetry": "Au (∥ b)", "relative_intensity": 13, "raman_active": false, "kinetic_energy": "O 51%, Ru 36%"}, {"frequency_cm-1": 323, "symmetry": "Ag", "relative_intensity": null, "raman_active": true, "kinetic_energy": "O 99%"}, {"frequency_cm-1": 348, "symmetry": "Bg", "relative_intensity": null, "raman_active": true, "kinetic_energy": "O 93%"}, {"frequency_cm-1": 370, "symmetry": "Bu (⊥ b)", "relative_intensity": 17, "raman_active": false, "kinetic_energy": "O 69%, Ru 15%"}, {"frequency_cm-1": 379, "symmetry": "Au (∥ b)", "relative_intensity": 7, "raman_active": false, "kinetic_energy": "O 76%, Ru 18%"}, {"frequency_cm-1": 380, "symmetry": "Ag", "relative_intensity": null, "raman_active": true, "kinetic_energy": "O 76%, Co 24%"}, {"frequency_cm-1": 396, "symmetry": "Bu (⊥ b)", "relative_intensity": 75, "raman_active": false, "kinetic_energy": "O 66%, Co 20%"}, {"frequency_cm-1": 398, "symmetry": "Bg", "relative_intensity": null, "raman_active": true, "kinetic_energy": "O 86%"}, {"frequency_cm-1": 412, "symmetry": "Au (∥ b)", "relative_intensity": 0, "raman_active": false, "kinetic_energy": "O 61%, Ru 29%"}, {"frequency_cm-1": 429, "symmetry": "Ag", "relative_intensity": null, "raman_active": true, "kinetic_energy": "O 99%"}, {"frequency_cm-1": 451, "symmetry": "Bg", "relative_intensity": null, "raman_active": true, "kinetic_energy": "O 91%"}, {"frequency_cm-1": 451, "symmetry": "Au (∥ b)", "relative_intensity": 10, "raman_active": false, "kinetic_energy": "O 82%"}, {"frequency_cm-1": 492, "symmetry": "Bu (⊥ b)", "relative_intensity": 24, "raman_active": false, "kinetic_energy": "O 90%", "motion": "stretches Ru–O"}, {"frequency_cm-1": 496, "symmetry": "Ag", "relative_intensity": null, "raman_active": true, "kinetic_energy": "O 100%"}, {"frequency_cm-1": 512, "symmetry": "Au (∥ b)", "relative_intensity": 28, "raman_active": false, "kinetic_energy": "O 72%, Ru 26%"}, {"frequency_cm-1": 523, "symmetry": "Bu (⊥ b)", "relative_intensity": 100, "raman_active": false, "kinetic_energy": "O 97%", "motion": "stretches Ru–O"}, {"frequency_cm-1": 554, "symmetry": "Bg", "relative_intensity": null, "raman_active": true, "kinetic_energy": "O 97%", "motion": "stretches Co–O and Ru–O"}, {"frequency_cm-1": 564, "symmetry": "Au (∥ b)", "relative_intensity": 71, "raman_active": false, "kinetic_energy": "O 89%", "motion": "stretches Co–O and Ru–O"}, {"frequency_cm-1": 623, "symmetry": "Ag", "relative_intensity": null, "raman_active": true, "kinetic_energy": "O 90%", "motion": "stretches Co–O"}, {"frequency_cm-1": 632, "symmetry": "Bg", "relative_intensity": null, "raman_active": true, "kinetic_energy": "O 93%", "motion": "stretches Ru–O and Co–O"}, {"frequency_cm-1": 637, "symmetry": "Bu (⊥ b)", "relative_intensity": 16, "raman_active": false, "kinetic_energy": "O 92%", "motion": "stretches Co–O and Ru–O"}, {"frequency_cm-1": 701, "symmetry": "Au (∥ b)", "relative_intensity": 2, "raman_active": false, "kinetic_energy": "O 96%", "motion": "stretches Ru–O and Co–O"}, {"frequency_cm-1": 717, "symmetry": "Ag", "relative_intensity": null, "raman_active": true, "kinetic_energy": "O 100%", "motion": "stretches Ru–O and Co–O"}, {"frequency_cm-1": 794, "symmetry": "Bg", "relative_intensity": null, "raman_active": true, "kinetic_energy": "O 97%", "motion": "stretches Ru–O"}]}, "structure": {"cell": {"a": 6.588, "b": 9.244, "c": 7.278, "beta": 111.84}, "sites": [["Sr", "4e", 0, 0.3326, 0.25], ["Co", "4e", 0, 0.6835, 0.25], ["Ru", "4a", 0, 0, 0], ["O", "4e", 0, 0.0677, 0.25], ["O", "8f", 0.094, 0.1935, 0.598], ["O", "8f", 0.1954, 0.4408, 0.9267]], "relaxed_in": "r²SCAN+U (U = 2.3 eV on Co)", "starting_structure": "a calculated one from the Alexandria database"}, "ground_state": {"method": "r²SCAN+U", "program": "dft", "energy_above_hull_meV_per_atom": 37, "magnetic_order": "ferrimagnetic"}, "notes_on_the_results": {"notes": ["The Born charges, as means over directions and each element's atoms, are 2.58 for Sr, 4.30 for Co, 8.05 for Ru and −2.99 for O. A line's dipole needn't follow from the mean Born charges, since their principal values run from 3.01 to 5.01 for Co, from 5.64 to 10.24 for Ru and from −7.40 to −1.03 for O.", "The remaining notes are on the crystal's structure and ground state.", "The crystal has moments on Ru, which has no U, and in our tests on such compounds the gap in r²SCAN+U was typically a third of HSE06's.", "The ground state leaves out spin–orbit coupling, which is strong on Ru, and can change or remove the moments, and with them the order and any gap."]}, "run_times": {"this_property": ["r²SCAN+U finite-difference Γ-point phonons with their ground state (16 atoms, 120 k-points, spin-polarised): 4.4 min on 16 vCPUs (AMD EPYC).", "r²SCAN+U single point with Berry-phase polarisation, 28 runs (16 atoms, 245 k-points, spin-polarised): 17 s to 1.7 min each on 16 vCPUs, summing to 23 min.", "HSE06 single point (16 atoms, 45 k-points, spin-polarised): 2.2 min on 16 vCPUs (AMD EPYC).", "HSE06 DFPT permittivity and Born charges with their ground state (16 atoms, 45 k-points, further k-points of its own for the field's response, spin-polarised): 6.0 min on 32 vCPUs (AMD EPYC).", "Together these used 11 vCPU-hours."]}}